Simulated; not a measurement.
{"formula": "LiGdF4", "space_group": "I4_1/a", "property": "the elastic constants, and the bulk, shear and Young's moduli", "method": {"name": "small strains, starting from the crystal as relaxed in PBE", "program": "our DFT code", "run_in": "PBE", "as_run": ["Our DFT code strained the relaxed crystal, in PBE."], "in_general": "The cell is strained slightly along each independent direction, its atoms are relaxed, and the elastic constants are read from the stresses, in the ground state's own method and magnetic order. The moduli are Hill's means for a dense polycrystal at 0 K. They say how a perfect crystal gives at first, and nothing of when it yields or breaks. Our DFT code, VASP or ABINIT gives the forces and stresses, and our own scripts fit the constants to them. Outside our DFT code they also relax the atoms, and they correct VASP's stress for its cutoff."}, "notes": ["Our DFT code strained the relaxed crystal, in PBE."], "values": {"bulk_modulus_in_GPa": 74, "shear_modulus_in_GPa": 30, "Young's_modulus_in_GPa": 80}, "structure": {"origin_choice": 2, "cell": {"a": 5.281, "c": 11.058}, "sites": [["Li", "4a", 0, 0.25, 0.125], ["Gd", "4b", 0, 0.25, 0.625], ["F", "16f", 0.1625, 0.0301, 0.7949]], "relaxed_in": "PBE", "starting_structure": "a calculated one, made by putting other elements into a structure from the Materials Project or the Crystallography Open Database and relaxing it with the learned potential PET-OMat"}, "notes_on_the_results": {"notes": ["Elastic constants in GPa (atoms relaxed under strains of about 1%, x along a and y in the plane of a and b): C₁₁ = 108, C₁₂ = 48.8, C₁₃ = 55.8, C₃₃ = 140, C₄₄ = 34.5, C₆₆ = 24.6, C₁₆ = 9.8.", "A polycrystal, by Hill's mean: bulk modulus 74.4 GPa, shear modulus 30.4 GPa, Young's modulus 80.3 GPa, Poisson's ratio 0.32."]}, "run_times": {"this_calculation": ["Our DFT code, PBE relaxation in a fixed cell for the elastic constants, 5 runs (12 atoms, 128 k-points, spin-polarised): from 9 s (1 step) to 28 s (4 steps) on 16 vCPUs (AMD EPYC), summing to 85 s."]}}